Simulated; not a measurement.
{"property": "the formation energy and dipole of a step, from a vicinal face", "crystal": "fcc Al", "terrace": "(100)", "step": "the step along [011]", "vicinal_face": "(3 -1 1)", "PBEsol_sizes_ang": {"terraces' width": 4.26, "step's period": 2.84, "step's height": 2.01}, "series": ["The step along [011] on Al(100), by the terraces' width", "The step along [011] between (100) terraces, on the (3 -1 1) faces of fcc crystals, by the crystal"], "method": "Plane-wave PAW DFT in VASP 6.6.1, in r²SCAN+rVV10, PBEsol, RPBE and LDA, with the dataset Al (made for PBE), a cutoff of 400 eV and 0.6 eV of first-order Methfessel–Paxton smearing, from which the energies are extrapolated to none. In rVV10, b is 11.95. PBEsol relaxed the atoms, keeping their symmetry, until no force passed 0.009 eV/Å, with rough real-space projectors and 200 k-points in the whole zone. Each method's energy is a single point on that structure, stretched to the method's own bulk lattice, on 561 k-points in PBEsol and as dense a mesh in the others. Each slab's energy includes a small correction for the truncation of its Ewald sum. The runs have no spin. There is no spin–orbit, zero-point or thermal term. No reconstruction was tried, though some real faces and edges have one.", "definitions": "A vicinal face is a regular staircase of terraces and steps, each one layer high. The step's energy is the face's energy less that of its terraces, for each period or length of step, so it includes the steps' interaction at this spacing. The terraces' part is read from a straight line through the energies of relaxed flat slabs of 7 to 19 layers, whose single points have 1600 k-points, at as many Al atoms for the area projected on the terrace. That fit, and the mean that gives the terrace's work function, weight the thicker slabs more. The dipole is the fall in the work function from the flat terrace's, times the face's area for each period of step and the vacuum's permittivity, and is positive with its positive end outward. Each slab was cut from the bulk crystal with a centre of inversion, so that its two faces are alike, and no atom is held. Lengths are in Å, and atoms are listed from the outermost in. Neighbours are those within 3.41 Å as cut. An atom's move and the mean change in its distances to them are from the slab as cut.", "known_errors": "This method missed our check against 13 measured step energies, some of which are free energies at high temperature. r²SCAN+rVV10's median error was 17% (PBEsol 11%, LDA 14%, RPBE 41%), within our mark of 20%, but only 61% of clearly different pairs came in the right order, where we asked for 80%. Its eight values on Cu, Ag, Pt and Pb were all within 20%, and two on TiN(100) within 31%. On Nb(110) it was five times the measured value, whose surface probably held oxygen. Its dipoles were 28% under the measured one on Cu(111), and 76% under on Pt(111). In PBEsol tests, steps' energies on Cu(111), Cu(100), Ru(0001), Mo(110) and Ir(111) stayed within ±1.5% in slabs 16 to 24 Å thick. Al's were up to 17% higher at 18 Å than at 24 Å with a denser k-mesh and wider smearing, and their dipoles were up to 3.5 times as large, or of the other sign. From 24 to 36 Å, four of Al's then stayed within ±3%, though their dipoles still moved by 10 to 28%. One on Ir(110) varied by ±9% from 18 to 30 Å, one on Pb(100) by ±10% from 18 to 24 Å, and one on Pb(111) by ±13% from 18 to 36 Å. On wide terraces of Cu and Ag, a k-mesh 1.7 times as dense each way moved them by 1 to 3%. Relaxing in each method moved those on Cu, Ru, Mo and TiN(100) by at most 0.5%. None of 13 steps found a lower structure when shaken in a cell twice as long.", "step_energy_meV_per_period": {"r²SCAN+rVV10": 128, "PBEsol": 122, "RPBE": 88, "LDA": 119}, "step_energy_meV_per_ang": {"r²SCAN+rVV10": 45.4, "PBEsol": 42.8, "RPBE": 30.8, "LDA": 42.3}, "changes_in_PBEsol's_energy_per_period_in_numerical_checks": {"a slab about 18 Å thick in place of 24": "+5 meV (4%)", "a k-mesh about 1.25 times as coarse each way": "+0 meV (0%)", "the two flat slabs of the nearest thicknesses in place of the line through all": "+0 meV (0%)"}, "vicinal_face's_surface_energy_J_per_m2": {"r²SCAN+rVV10": 1.285, "PBEsol": 1.14, "RPBE": 0.891, "LDA": 1.143}, "vicinal_face's_work_function_eV": {"r²SCAN+rVV10": 4.33, "PBEsol": 4.24, "RPBE": 4.14, "LDA": 4.36}, "change_in_PBEsol's_dipole_on_the_thinner_slab": "+0.011 debye (44%)", "in_PBEsol": {"missing_neighbours_per_period_beyond_the_terraces'": 1.0, "estimate_from_the_terrace's_energy_and_square_roots_of_neighbour_counts_meV_per_period": 145, "fall_in_the_step's_energy_by_relaxation_meV_per_period": 19, "slab": {"face": "(3 -1 1)", "atoms": {"Al": 18}, "thickness_in_the_terrace's_layers": 12.0, "cell_ang": [[2.84, 0.0, 0.0], [1.42, 4.709, 0.0], [0.0, 0.0, 32.6]], "upper_face's_atoms_that_lack_neighbours": ["Al at 2.84 2.95 26.53; 7 neighbours; moved by +0.00 -0.04 -0.06; bonds -1.1%", "Al at 2.84 0.41 25.48; 10 neighbours; moved by +0.00 -0.02 +0.10; bonds +0.4%"]}}, "terrace's_surface_energy_J_per_m2": {"r²SCAN+rVV10": 1.249, "PBEsol": 1.099, "RPBE": 0.871, "LDA": 1.103}, "terrace's_work_function_eV": {"r²SCAN+rVV10": 4.4, "PBEsol": 4.31, "RPBE": 4.2, "LDA": 4.42}, "bulk_lattices_ang": {"r²SCAN+rVV10": {"a": 3.983}, "PBEsol": {"a": 4.016}, "RPBE": {"a": 4.061}, "LDA": {"a": 3.99}}, "doubts": ["Some of these results are doubtful; see the notes after them."], "notes_on_the_results": {"doubts": ["The thinner slab moves PBEsol's dipole of 0.024 debye by 0.011, so the dipoles are only rough."]}, "run_times": ["r²SCAN+rVV10 fit of a bulk lattice, in VASP (1 atoms): 88 s on 16 vCPUs (AMD EPYC).", "PBEsol fit of a bulk lattice, in VASP (1 atoms): 15 s on 16 vCPUs (AMD EPYC).", "RPBE fit of a bulk lattice, in VASP (1 atoms): 16 s on 16 vCPUs (Intel Xeon).", "LDA fit of a bulk lattice, in VASP (1 atoms): 16 s on 16 vCPUs (AMD EPYC).", "PBEsol relaxation of a slab, in VASP, 15 runs (7 to 19 atoms): 78 to 549 s each on 16 vCPUs (AMD EPYC, Intel Xeon).", "r²SCAN+rVV10 single point of a slab, in VASP, 18 runs (7 to 19 atoms): 159 to 1,488 s each on 16 vCPUs (AMD EPYC, Intel Xeon).", "PBEsol single point of a slab, in VASP, 16 runs (7 to 19 atoms): 75 to 418 s each on 16 vCPUs (AMD EPYC, Intel Xeon).", "RPBE single point of a slab, in VASP, 14 runs (7 to 19 atoms): 56 to 582 s each on 16 vCPUs (AMD EPYC, Intel Xeon).", "LDA single point of a slab, in VASP, 14 runs (7 to 19 atoms): 46 to 419 s each on 16 vCPUs (AMD EPYC, Intel Xeon)."]}